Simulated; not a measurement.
{"title": "First ligand exchange, on hydroxylated anatase TiO₂(001), with 4.7 terminal OH per nm²: SiH₂Cl₂ binds at O–H and loses Cl as HCl", "sort": "first ligand exchange", "process": "Steps of this sort occur in a precursor's half-cycle of atomic layer deposition. These molecules and this surface are one of many combinations that were calculated for comparison, and need not be a working process.", "equation": "O–H* + SiH₂Cl₂ → O–SiH₂Cl* + HCl", "notation": "A star marks what is bound to the surface.", "surface": "hydroxylated anatase TiO₂(001), with 4.7 terminal OH per nm²", "molecules": ["SiH₂Cl₂, dichlorosilane (DCS)", "HCl, hydrogen chloride"], "series": [{"series": "on several surfaces: SiH₂Cl₂ binds at X–H and loses Cl as HCl", "what_changes": "the surface", "here": "hydroxylated anatase TiO₂(001), with 4.7 terminal OH per nm²"}, {"series": "on hydroxylated anatase TiO₂(001), with 4.7 terminal OH per nm²: SiH₂L₂ binds at O–H and loses L as HL", "what_changes": "the ligand L", "here": "Cl"}, {"series": "on hydroxylated anatase TiO₂(001), with 4.7 terminal OH per nm²: a precursor of Si binds at O–H and loses Cl as HCl", "what_changes": "the rest of the precursor", "here": "SiH₂Cl₂"}], "method": {"slab": "The slab was cut from the bulk crystal, with 4 trilayers, of which the lowest 2 are held. Split water has opened every third row of its Ti–O–Ti bridges, at places that were sought with the learned potential PET-MAD and ranked in r²SCAN+rVV10. Its back has the same ending, which is held too. The cell has r²SCAN+rVV10's own lattice constants. The spacing of the opened rows is this cell's, and the slab leaves out the real clean face's reconstruction. One OH in six gives no hydrogen bond. For this record DFT relaxed all but the 63 held atoms of the slab's 126 (Ti₃₆H₁₂O₇₈), in a periodic cell of 11.33 by 11.33 Å at 90° (1.28 nm²) that is 27.5 Å high.", "dft": "Plane-wave PAW DFT in our DFT code, with a cutoff of 540 eV (around which the plane waves fade out), a 2×2 mesh of k-points shifted from Γ by 0.5 and 0.5 of a step, Gaussian smearing of 0.01 eV and a dipole correction. Each gas is one molecule in a box, at the same cutoff. Structures were converged on r²SCAN+rVV10's own forces, to 0.03 eV/Å unless a doubt says otherwise, by our optimiser, in which a learned potential only chooses the next point. Each energy is then a single point with a search for lower electronic states, magnetic ones included. The values in HSE06-D3(BJ), rev-vdW-DF2, RPBE and ωB97M-V are such single points on r²SCAN+rVV10's structures, and not those methods' own minima or saddles. RPBE has no dispersion term, so can put a state that dispersion binds, as it does a large adsorbed molecule, far too high.", "search": "Paths were searched with the potential PET-MAD (PET-MAD-S 1.6, learned from r²SCAN without spin), with D3(BJ) added. From 16 choices of reacting atoms it relaxed 224 poses with the bonds half made, tried to climb from 39 of them to saddles, and drove the bonds from 20 other starts, and found 30 paths, repeats included. The choices were of these sorts: at an OH bonded to one Ti, with that group's own hydrogen; at an OH bonded to one Ti, with the proton of a neighbour, an OH bonded to one Ti. A second learned potential made 186 further searches for saddles and relaxed 200 poses of the adsorbed gas. The path that is given began as the second potential's proposal. 9 of the lowest paths were then tried in DFT. The record gives one that runs downhill from the gas if there is one, and otherwise the lowest, preferring those without side reactions. Each saddle has a negative curvature in DFT, and was followed down on both sides. A lower path, or another reaction altogether, may exist. Any barrier between the gas and the path's start wasn't searched for in DFT.", "zero_point_terms": "They are harmonic, from the vibrations of 11 atoms at and around the reacting bonds, with all the others held. Each is for r²SCAN+rVV10's own states, and needn't suit a method whose value is between others. ", "warnings": "The optimiser's points go through the program's interface for dynamics, which can warn of a trajectory's energy whenever the search jumps to an unrelated structure. A real change of electronic state at a given structure shows against its single point, and is then listed as a doubt."}, "known_errors": ["This sort of step missed our check against measurements. Against 4 measured apparent activation energies, of silanes with silica's OH and of water with Al–CH₃, with zero-point terms added, r²SCAN+rVV10 was off by 0.27 eV on average (31% of their mean size), and too low in 2. On the same structures the error was 0.26 eV (30%) in HSE06-D3(BJ), 0.28 eV (33%) in rev-vdW-DF2, 0.48 eV (56%) in RPBE. Of 5 differences over 0.3 eV between those cases, r²SCAN+rVV10 had the right sign in 3, and was off by 0.45 eV (55%) on average. One reference was measured in supercritical CO₂, and one is our slope through two measured rates. No barrier of a metal precursor, or on a nitride, was checked. As a rough test of energies, one molecule's ligand exchanges in r²SCAN+rVV10 released this share of a whole cycle's measured heat, which includes the film's condensation: 72% for Al₂O₃.", "In 97 random steps of this kind, searched with one potential, a second search with twice the tries found a path more than 0.1 eV lower, or one with no barrier, in 16, where barriers averaged 0.9 eV. Three slower ones hadn't ended, and neither search can find a mechanism that wasn't among its routes.", "On our structures, mostly of non-metals, VASP's single points repeated 133 of r²SCAN+rVV10's barriers to 0.008 eV on average (1% of their mean size), and 159 reaction energies to 0.012 eV (1%). A finer k-mesh moved such values by under 0.01 eV on average (under 1%), and by 0.17 eV at most.", "Energies are electronic ones, extrapolated to no smearing, with no zero-point, thermal or entropy terms and no spin–orbit coupling. They hold for this slab and coverage, and the slab's size wasn't varied for this case."], "doubts": ["Some of these results are doubtful; see the notes after them."], "reacting_bonds": {"site_and_mechanism": "at an OH bonded to one Ti, with the proton of a neighbour, an OH bonded to one Ti", "bonds_to_form": ["H125–Cl130", "Si127–O117"], "bonds_to_break": ["O118–H125", "Si127–Cl130"]}, "outcome": "Three saddles were found on the path. After that the atoms had to be dragged into the product's bonding, and fell out of it when they were let go, so the path's end is no minimum. The path's largest rise is from intermediate 3 to the products apart.", "values": [{"quantity": "barrier, for a part of the step", "definition": "The energy of saddle 1 less that of the adsorbed complex. It's the path's largest rise from a minimum to a later saddle. The path itself starts 0.06 eV above the latter, and no barrier between those two was calculated.", "eV": {"r²SCAN+rVV10": 0.44, "HSE06-D3(BJ)": 0.46, "rev-vdW-DF2": 0.46, "RPBE": 0.63, "ωB97M-V": 0.51}, "agreement": "The slab's 4 methods with dispersion span 0.07 eV, or 16% of r²SCAN+rVV10's value.", "zero_point_term_to_add_eV": {"r²SCAN+rVV10": 0.01}}, {"quantity": "saddle's energy from the gas, for a part of the step", "definition": "The energy of saddle 1 less that of the reactants apart. It's negative where the saddle lies below the gas's level.", "eV": {"r²SCAN+rVV10": 0.0, "HSE06-D3(BJ)": -0.11, "rev-vdW-DF2": 0.09, "RPBE": 0.85, "ωB97M-V": 0.05}, "agreement": "The slab's 4 methods with dispersion disagree on the sign, and span 0.20 eV.", "zero_point_term_to_add_eV": {"r²SCAN+rVV10": 0.03}}, {"quantity": "largest rise", "definition": "Each method's own largest rise from one state to a later one, between the reactants and the products, among the states that it calculated. In r²SCAN+rVV10 it's from intermediate 3 to the products apart.", "eV": {"r²SCAN+rVV10": 0.65, "HSE06-D3(BJ)": 0.65, "rev-vdW-DF2": 0.58, "RPBE": 0.85, "ωB97M-V": 0.57}, "agreement": "The slab's 4 methods with dispersion span 0.08 eV, or 12% of r²SCAN+rVV10's value.", "zero_point_term_to_add_eV": {"r²SCAN+rVV10": -0.08}}, {"quantity": "adsorption energy", "definition": "The energy of the adsorbed complex less that of the reactants apart. It's negative where the gas binds, before it reacts. Only places near the reacting sites were searched.", "eV": {"r²SCAN+rVV10": -0.44, "HSE06-D3(BJ)": -0.57, "rev-vdW-DF2": -0.37, "RPBE": 0.21, "ωB97M-V": -0.46}, "agreement": "The slab's 4 methods with dispersion agree on the sign, and span 0.20 eV, or 45% of r²SCAN+rVV10's value. RPBE, without dispersion, has the opposite sign to r²SCAN+rVV10.", "zero_point_term_to_add_eV": {"r²SCAN+rVV10": 0.02}}, {"quantity": "reaction energy", "definition": "The energy of the products apart less that of the reactants apart. It's negative where the step releases energy. The surface after was relaxed from this path's end, and may not be in its lowest form.", "eV": {"r²SCAN+rVV10": 0.11, "HSE06-D3(BJ)": 0.05, "rev-vdW-DF2": 0.07, "RPBE": 0.47, "ωB97M-V": 0.11}, "agreement": "The slab's 4 methods with dispersion agree on the sign, and span 0.06 eV, or 55% of r²SCAN+rVV10's value. RPBE, without dispersion, has the same sign as r²SCAN+rVV10.", "zero_point_term_to_add_eV": {"r²SCAN+rVV10": -0.08}}, {"quantity": "reaction energy to the lowest product found", "definition": "The same equation's energy, to the lowest product of a separate search over sites and conformers, which a learned potential proposed and DFT relaxed. No path to that product was calculated. This case's series take this value. Its route or site, before it relaxed: at an OH bonded to one Ti, with that group's own hydrogen. In it O119 is bonded to Si127 and Ti108; Si127 is bonded to H128, H129, O119 and Cl131.", "eV": {"r²SCAN+rVV10": -0.3, "HSE06-D3(BJ)": -0.39, "rev-vdW-DF2": -0.27, "RPBE": 0.05, "ωB97M-V": -0.35}, "agreement": "The slab's 4 methods with dispersion agree on the sign, and span 0.12 eV, or 40% of r²SCAN+rVV10's value. RPBE, without dispersion, has the opposite sign to r²SCAN+rVV10."}], "notes": ["Where two minima follow each other on the path, the saddle between them wasn't located. They can differ in conformation or in bonding.", "No rate is given, since the barrier or the vibrations that were calculated don't support one."], "states": {"about": "All of these are r²SCAN+rVV10's, unless a key names another method. An atom's number is its place in the cell, and a bonded neighbour is any atom within about 1.3 times the sum of the covalent radii, which at a saddle can be a mere contact. Energies count from the surface before the step, with any arriving gas far away. An imaginary wavenumber is from DFT's curvature along a direction that the optimiser's model gave, so its size is a lower limit. Stiff vibrations are the harmonic ones above 1300 cm⁻¹, of the atoms around the reacting bonds alone. A slab's gap and edges are those of the whole thin slab at its k-points, surface states and underside included, so they aren't the material's own. Those points omit Γ, so they can overstate even the slab's gap, and serve only to compare states. Where a molecule has no bound empty level, its LUMO is a state of its box. The dipole is the whole cell's, and is positive where its positive end is on top.", "in_order": [{"state": "the surface before the step", "is": "a minimum", "lengths_Å": {"O118–H125": 0.97}, "stiff_vibrations_per_cm": [2972, 3616], "bonded_neighbours_Å": {"O117": "H120 1.00, Ti107 1.77", "O118": "H125 0.97, Ti104 1.84", "H125": "O118 0.97"}, "bader_charges_e": {"O117": -1.17, "O118": -1.18, "H125": 0.62}, "gap_eV": {"r²SCAN+rVV10": 3.1, "HSE06-D3(BJ)": 4.25}, "band_edges_from_the_vacuum_eV": {"r²SCAN+rVV10": {"highest_filled": -8.0, "lowest_empty": -4.9}, "HSE06-D3(BJ)": {"highest_filled": -8.79, "lowest_empty": -4.54}}, "dipole_e_Å": 0.01}, {"state": "the arriving gas", "is": "a molecule of SiH₂Cl₂", "lengths_Å": {"Si127–Cl130": 2.04}, "stiff_vibrations_per_cm": [2266, 2280], "bonded_neighbours_Å": {"Si127": "H128 1.47, H129 1.47, Cl130 2.04, Cl131 2.04", "Cl130": "Si127 2.04"}, "bader_charges_e": {"Si127": 2.91, "Cl130": -0.78}, "homo_lumo_gap_eV": {"r²SCAN+rVV10": 7.38, "HSE06-D3(BJ)": 8.02}}, {"state": "the adsorbed complex", "is": "a minimum off the path, the lowest that was found with the gas whole, which may lie at another site", "energy_eV": -0.44, "lengths_Å": {"Si127–Cl130": 2.04, "Cl131–H126": 2.32, "Cl130–Ti100": 3.65}, "stiff_vibrations_per_cm": [2272, 2288, 2944, 3564], "bonded_neighbours_Å": {"Ti100": "O113 1.80, O109 1.86, O83 1.92, O91 1.92, O94 1.92", "H126": "O123 0.97", "Si127": "H128 1.47, H129 1.47, Cl130 2.04, Cl131 2.06", "Cl130": "Si127 2.04", "Cl131": "Si127 2.06"}, "bader_charges_e": {"Ti100": 2.32, "H126": 0.61, "Si127": 2.9, "Cl130": -0.77, "Cl131": -0.77, "sum over the atoms from the gas": 0.03}, "gap_eV": {"r²SCAN+rVV10": 3.1, "HSE06-D3(BJ)": 4.25}, "dipole_e_Å": 0.19}, {"state": "the path's start", "is": "a minimum", "energy_eV": -0.38, "lengths_Å": {"H125–Cl130": 2.51, "Si127–O117": 3.05, "O118–H125": 0.97, "Si127–Cl130": 2.05}}, {"state": "saddle 1", "is": "a saddle", "energy_eV": 0.0, "lengths_Å": {"H125–Cl130": 2.15, "Si127–O117": 1.89, "O118–H125": 0.98, "Si127–Cl130": 2.17}, "angles_deg": {"O118–H125–Cl130": 158, "Si127–Cl130–H125": 91, "Cl130–Si127–O117": 84}, "imaginary_wavenumber_per_cm": 77, "stiff_vibrations_per_cm": [2200, 2246, 2776, 3416], "bonded_neighbours_Å": {"O117": "H120 1.01, Si127 1.89, Ti107 1.91", "O118": "H125 0.98, Ti104 1.81", "H125": "O118 0.98", "Si127": "H129 1.48, H128 1.48, O117 1.89, Cl130 2.17, Cl131 2.19", "Cl130": "Si127 2.17"}, "bader_charges_e": {"O117": -1.36, "O118": -1.18, "H125": 0.62, "Si127": 2.93, "Cl130": -0.75}, "gap_eV": {"r²SCAN+rVV10": 1.74, "HSE06-D3(BJ)": 2.67}, "dipole_e_Å": -0.53}, {"state": "intermediate 1", "is": "a minimum", "energy_eV": -0.31, "lengths_Å": {"H125–Cl130": 1.96, "Si127–O117": 1.74, "O118–H125": 1.0, "Si127–Cl130": 2.27}}, {"state": "saddle 2", "is": "a saddle", "energy_eV": -0.3, "lengths_Å": {"H125–Cl130": 1.95, "Si127–O117": 1.72, "O118–H125": 1.01, "Si127–Cl130": 2.27}, "angles_deg": {"O118–H125–Cl130": 162, "Si127–Cl130–H125": 103, "Cl130–Si127–O117": 91}, "imaginary_wavenumber_per_cm": 352, "stiff_vibrations_per_cm": [1404, 2253, 2306, 2970], "bonded_neighbours_Å": {"O117": "H120 1.16, Si127 1.72, Ti107 1.91", "O118": "H125 1.01, Ti104 1.79", "H125": "O118 1.01", "Si127": "H129 1.47, H128 1.47, O117 1.72, Cl130 2.27, Cl131 2.28", "Cl130": "Si127 2.27"}, "bader_charges_e": {"O117": -1.42, "O118": -1.17, "H125": 0.62, "Si127": 2.94, "Cl130": -0.74}, "gap_eV": {"r²SCAN+rVV10": 1.76, "HSE06-D3(BJ)": 2.69}, "dipole_e_Å": -0.62, "other_bonds_since_the_reactants": "O115–H120 formed"}, {"state": "intermediate 2", "is": "a minimum", "energy_eV": -0.36, "lengths_Å": {"H125–Cl130": 1.93, "Si127–O117": 1.7, "O118–H125": 1.01, "Si127–Cl130": 2.29}, "other_bonds_since_the_reactants": "O115–H120 formed, and O117–H120 parted"}, {"state": "saddle 3", "is": "a saddle", "energy_eV": -0.16, "lengths_Å": {"H125–Cl130": 1.4, "Si127–O117": 1.66, "O118–H125": 1.4, "Si127–Cl130": 3.02}, "angles_deg": {"O118–H125–Cl130": 172, "Si127–Cl130–H125": 97, "Cl130–Si127–O117": 90}, "imaginary_wavenumber_per_cm": 36, "stiff_vibrations_per_cm": [1509, 2298, 2331, 2726], "bonded_neighbours_Å": {"O117": "Si127 1.66, Ti107 1.88", "O118": "Ti104 1.70", "H125": "Cl130 1.40", "Si127": "H129 1.46, H128 1.47, O117 1.66, Cl131 2.10", "Cl130": "H125 1.40"}, "bader_charges_e": {"O117": -1.44, "O118": -1.05, "H125": 0.48, "Si127": 2.97, "Cl130": -0.53}, "gap_eV": {"r²SCAN+rVV10": 2.1, "HSE06-D3(BJ)": 3.11}, "dipole_e_Å": -0.41, "other_bonds_since_the_reactants": "O115–H120 formed, and O117–H120 parted"}, {"state": "intermediate 3", "is": "a minimum", "energy_eV": -0.54, "lengths_Å": {"H125–Cl130": 1.74, "Si127–O117": 1.67, "O118–H125": 1.07, "Si127–Cl130": 4.78}, "stiff_vibrations_per_cm": [1979, 2271, 2289, 2588], "bonded_neighbours_Å": {"O117": "Si127 1.67, Ti107 1.87", "O118": "H125 1.07, Ti104 1.77", "H125": "O118 1.07", "Si127": "H128 1.47, H129 1.47, O117 1.67, Cl131 2.04", "Cl130": "none"}, "bader_charges_e": {"O117": -1.43, "O118": -1.15, "H125": 0.59, "Si127": 2.99, "Cl130": -0.65}, "gap_eV": {"r²SCAN+rVV10": 1.43, "HSE06-D3(BJ)": 2.33}, "dipole_e_Å": -0.68, "other_bonds_since_the_reactants": "O115–H120 formed, and O117–H120 parted"}, {"state": "the path's end", "is": "no minimum, but the point to which the atoms were dragged", "energy_eV": -0.02, "lengths_Å": {"H125–Cl130": 1.28, "Si127–O117": 1.66, "O118–H125": 2.86, "Si127–Cl130": 4.97}, "other_bonds_since_the_reactants": "O115–H120 formed, and O117–H120 parted"}, {"state": "the surface after the step", "is": "a minimum", "lengths_Å": {"Si127–O117": 1.66}, "stiff_vibrations_per_cm": [2269, 2288, 2627], "bonded_neighbours_Å": {"O117": "Si127 1.66, Ti107 1.88", "O118": "Ti104 1.68", "Si127": "H129 1.47, H128 1.47, O117 1.66, Cl131 2.05"}, "bader_charges_e": {"O117": -1.45, "O118": -1.04, "Si127": 2.99}, "gap_eV": {"r²SCAN+rVV10": 2.82, "HSE06-D3(BJ)": 3.94}, "band_edges_from_the_vacuum_eV": {"r²SCAN+rVV10": {"highest_filled": -8.02, "lowest_empty": -5.21}, "HSE06-D3(BJ)": {"highest_filled": -8.78, "lowest_empty": -4.84}}, "dipole_e_Å": -0.21, "other_bonds_since_the_reactants": "O115–H120 formed, and O117–H120 parted"}, {"state": "the leaving gas", "is": "a molecule of HCl", "lengths_Å": {"H125–Cl130": 1.28}, "stiff_vibrations_per_cm": [2970], "bonded_neighbours_Å": {"H125": "Cl130 1.28", "Cl130": "H125 1.28"}, "bader_charges_e": {"H125": 0.29, "Cl130": -0.29}, "homo_lumo_gap_eV": {"r²SCAN+rVV10": 7.77, "HSE06-D3(BJ)": 8.29}}]}, "structures": {"about": "Positions in Å of the reacting groups and the atoms that hold them, with the vacuum along +z. The slab is periodic in its plane, so two bonded atoms may be printed a cell apart. The minima and saddles are r²SCAN+rVV10's.", "the path's start": "Ti104 7.55 1.40 15.50; Ti107 3.78 1.41 15.50; O117 3.88 2.47 16.92; O118 7.37 2.49 16.97; H120 3.80 3.47 16.97; H125 6.60 2.36 17.55; Si127 3.72 1.60 19.84; H128 3.63 1.07 21.21; H129 3.70 0.55 18.81; Cl130 5.44 2.70 19.74; Cl131 2.08 2.84 19.62", "saddle 1": "Ti104 7.55 1.44 15.53; Ti107 3.76 1.42 15.50; O117 3.85 2.34 17.17; O118 7.53 2.52 16.99; H120 3.78 3.35 17.12; H125 6.86 2.52 17.71; Si127 4.16 1.62 18.88; H128 4.12 1.46 20.35; H129 4.95 0.51 18.33; Cl130 5.47 3.33 19.13; Cl131 2.04 1.07 18.85", "saddle 2": "Ti104 7.55 1.43 15.54; Ti107 3.76 1.42 15.50; O117 3.78 2.45 17.11; O118 7.56 2.49 16.98; H120 3.66 3.59 16.99; H125 6.92 2.51 17.75; Si127 3.81 1.97 18.77; H128 3.11 2.89 19.66; H129 4.54 0.72 19.01; Cl130 5.71 3.16 19.14; Cl131 1.89 0.75 18.58", "saddle 3": "Ti104 7.54 1.39 15.58; Ti107 3.77 1.38 15.50; O117 3.77 2.29 17.14; O118 7.55 2.46 16.89; H120 3.53 3.83 17.05; H125 6.96 2.57 18.15; Si127 3.65 1.65 18.67; H128 3.47 2.73 19.65; H129 4.61 0.58 18.90; Cl130 6.33 2.87 19.36; Cl131 1.81 0.64 18.76", "the surface after the step": "Ti104 7.57 1.34 15.55; Ti107 3.77 1.41 15.48; O117 3.99 2.47 17.01; O118 7.76 2.46 16.78; H120 3.51 3.90 16.97; Si127 4.79 2.10 18.42; H128 5.52 3.30 18.85; H129 5.62 0.91 18.22; Cl131 3.36 1.68 19.83"}, "notes_on_the_results": {"doubts": ["By intermediate 2, O117–H120 parted too. The equation doesn't show that, and the energies include it."]}, "run_times": ["search for the step's paths with the learned potential PET-MAD and D3(BJ) (131 atoms): 7,378 s on 16 vCPUs (Intel Xeon).", "first guesses at the step's saddles with the learned potential PET-MAD and D3(BJ) (131 atoms): 546 s on 16 vCPUs (AMD EPYC).", "searches for saddles and their ends with a learned potential, and not DFT, 3 runs (131 atoms): 40 to 425 s each on one shared H100.", "turning groups about their bonds, with no energies: 2 s on 4 vCPUs (Intel Xeon).", "relaxations with a learned potential, and not DFT, 2 runs (129 to 131 atoms): 36 to 39 s each on one shared H100.", "checks of the proposed structures with the learned potential PET-MAD and D3(BJ), 2 runs (131 atoms): 70 to 682 s each on 8 vCPUs (AMD EPYC).", "r²SCAN+rVV10 relaxation in our DFT code, with the learned potential PET-MAD choosing the steps, 12 runs (126 to 131 atoms): 74 to 338 s each on 16 vCPUs (AMD EPYC, Intel Xeon).", "r²SCAN+rVV10 single point in our DFT code, with a search for lower electronic states, 20 runs (126 to 131 atoms): 214 to 855 s each on 16 vCPUs (AMD EPYC, Intel Xeon, Intel Xeon Platinum 8259CL).", "r²SCAN+rVV10 relaxation of a molecule in our DFT code, with the learned potential PET-MAD choosing the steps, 2 runs (2 to 5 atoms): 17 to 41 s each on 8 vCPUs (AMD EPYC, Intel Xeon).", "r²SCAN+rVV10 single point of a molecule in our DFT code, with a search for lower electronic states, 2 runs (2 to 5 atoms): 23 to 41 s each on 8 vCPUs (AMD EPYC, Intel Xeon).", "r²SCAN+rVV10 search for saddles and their ends in our DFT code, with the learned potential PET-MAD choosing the steps (131 atoms): 27,134 s on 16 vCPUs (Intel Xeon).", "search for the lowest product with the learned potential PET-MAD and D3(BJ) (131 atoms): 859 s on 16 vCPUs (AMD EPYC).", "rev-vdW-DF2 single point in our DFT code, with a search for lower electronic states, 2 runs (126 to 129 atoms): 97 to 615 s each on 16 vCPUs (AMD EPYC, Intel Xeon).", "RPBE single point in our DFT code, with a search for lower electronic states, 2 runs (126 to 129 atoms): 88 to 148 s each on 16 vCPUs (AMD EPYC).", "HSE06-D3(BJ) single point in our DFT code, with a search for lower electronic states (129 atoms): 55 s on one H100.", "ωB97M-V single point in our DFT code, with a search for lower electronic states (129 atoms): 92 s on one H100.", "rev-vdW-DF2 single point of a molecule in our DFT code, with a search for lower electronic states, 2 runs (2 to 5 atoms): 14 s each on 8 vCPUs (AMD EPYC, AMD EPYC 9755).", "RPBE single point of a molecule in our DFT code, with a search for lower electronic states, 2 runs (2 to 5 atoms): 6 to 8 s each on 8 vCPUs (AMD EPYC, AMD EPYC 9755).", "HSE06-D3(BJ) single point of a molecule in our DFT code, with a search for lower electronic states, 2 runs (2 to 5 atoms): 18 to 29 s each on 8 vCPUs (AMD EPYC, Intel Xeon).", "ωB97M-V single point of a molecule in our DFT code, with a search for lower electronic states, 2 runs (2 to 5 atoms): 46 to 57 s each on 8 vCPUs (AMD EPYC, Intel Xeon).", "HSE06-D3(BJ) single point in our DFT code, with a search for lower electronic states (126 atoms): 38 s on one H200.", "ωB97M-V single point in our DFT code, with a search for lower electronic states (126 atoms): 80 s on one H200.", "rev-vdW-DF2 single points on 6 structures in our DFT code, with a search for lower electronic states (131 atoms): 650 s on 16 vCPUs (AMD EPYC).", "RPBE single points on 6 structures in our DFT code, with a search for lower electronic states (131 atoms): 1,041 s on 16 vCPUs (Intel Xeon).", "HSE06-D3(BJ) single points on 6 structures in our DFT code, with a search for lower electronic states (131 atoms): 320 s on one H100.", "ωB97M-V single points on 6 structures in our DFT code, with a search for lower electronic states (131 atoms): 556 s on one H100.", "r²SCAN+rVV10 force constants by finite differences in our DFT code, 7 runs (126 to 131 atoms): 1,065 to 2,661 s each on 16 vCPUs (AMD EPYC, Intel Xeon).", "r²SCAN+rVV10 force constants by finite differences in our DFT code, 2 runs (2 to 5 atoms): 39 to 102 s each on 8 vCPUs (AMD EPYC, AMD EPYC 9755)."]}